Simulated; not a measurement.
{"formula": "Ba3Ga2O6", "space_group": "I4/mmm", "property": "refractive index and optical absorption", "method": {"name": "r²SCAN by independent particles, moved to HSE06's gap, without excitons, local fields, phonons or spin–orbit coupling", "program": "dft", "known_error": "In our tests on 54 crystals with direct gaps over 1.2 eV, it missed the refractive index measured below the gap by 3% on average, while Abbe numbers were about a quarter too high, and absorption near the edge was often only half the measured."}, "notes": ["The onsets share the error of HSE06's gap. In our tests on 31 oxides and halides of Zn, Cd, Ga, In, Ge, Sn or Sb, HSE06's gap was nearly always narrower than the measured one, by 0.55 eV on average.", "The remaining notes are on the crystal's structure and ground state.", "The gap in r²SCAN is typically 20 to 30% too narrow, by our tests."], "caution": "Some of these results are doubtful; see the notes after them.", "structure": {"cell": {"a": 3.962, "c": 21.65}, "sites": [["Ba", "2a", 0, 0, 0], ["Ba", "4e", 0, 0, 0.182], ["Ga", "4e", 0, 0, 0.3947], ["O", "4e", 0, 0, 0.3084], ["O", "8g", 0, 0.5, 0.0873]], "relaxed_in": "r²SCAN", "starting_structure": "a calculated one from the Open Quantum Materials Database"}, "values": {"refractive_index_at_long_wavelengths": 1.99, "electronic_permittivity": 3.95, "refractive_index_at_589_nm": 2.05, "refractive_index_at_589_nm_by_polarisation": {"across c": 2.08, "along c": 2.0}, "birefringence_at_long_wavelengths": 0.058, "birefringence_at_589_nm": 0.083, "abbe_number": null, "onset_of_direct_absorption_at_1_per_μm_eV": 2.94, "onset_above_band_gap_eV": 0.52, "onset_of_direct_absorption_at_10_per_μm_eV": 4.27, "direct_absorption_at_589_nm_per_μm": 0, "efficiency_of_an_ideal_solar_cell_0.5_μm_thick_by_direct_absorption_percent": 4.1}, "ground_state": {"method": "r²SCAN", "program": "dft", "energy_above_hull_meV_per_atom": 80, "magnetic_order": "none"}, "notes_on_the_results": {"notes": ["Every transition is moved up by 0.98 eV, which makes the least direct gap 2.94 eV, as in HSE06. The band gap in HSE06 is 2.42 eV, and without phonons nothing is absorbed between the two.", "The transition across r²SCAN's least direct gap, at Γ, is allowed: its Kane energy 2|p|²/m is 2.31 eV, as a mean over polarisations (3.5 across c and 0.00 along c). That is summed over the 2 transitions within about 0.03 eV of the lowest.", "Some polarisation reaches 1 per μm at 2.94 eV, and at 3.35 eV all of them do, a spread of 0.41 eV. By axis, it is first reached at 2.94 eV across c and 3.35 eV along c.", "Up to 10 eV, the mean ε₂, smoothed, has peaks of 0.77 at 3.2 eV and 4.6 at 8.8 eV.", "The mean index rises by 0.0648 from 656 to 486 nm, for an Abbe number of 16.2, which doesn't count, since with phonons the crystal would absorb some of that light across its indirect gap.", "Sunlight (AM1.5G) offers 7.3 mA/cm² above the band gap of 2.42 eV, of which a film 500 nm thick on a mirror, with no reflection at its front, absorbs 2.2 by direct transitions. With only the radiative loss of a perfect absorber with that gap, a film's efficiency would be 4.1%. With so indirect a gap a real film also absorbs with a phonon's help, as silicon does, and could be far more efficient."]}, "run_times": {"this_property": ["HSE06 single point with band energies (11 atoms, 147 k-points, bands at 3 k-points): 20 s on 16 vCPUs (AMD EPYC).", "r²SCAN single point with independent-particle optics, 2 runs (11 atoms, 100 k-points): 9 s (1 k-point for the optics, 32 empty bands) and 2.9 min (51 empty bands) on 4 vCPUs (AMD EPYC).", "Together these used 18 vCPU-minutes."]}}